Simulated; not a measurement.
{"formula": "Ba2YGaO5", "space_group": "P2_1/c", "property": "refractive index and optical absorption", "method": {"name": "r²SCAN by independent particles, moved to HSE06's gap, without excitons, local fields, phonons or spin–orbit coupling", "program": "dft", "known_error": "In our tests on 54 crystals with direct gaps over 1.2 eV, it missed the refractive index measured below the gap by 3% on average, while Abbe numbers were about a quarter too high, and absorption near the edge was often only half the measured."}, "notes": ["The remaining notes are on the crystal's structure and ground state.", "The gap in r²SCAN is typically 20 to 30% too narrow, by our tests."], "structure": {"cell": {"a": 7.773, "b": 6.072, "c": 14.604, "beta": 120.36}, "sites": [["Ba", "4e", 0.1148, 0.2422, 0.1198], ["Ba", "4e", 0.3664, 0.7395, 0.349], ["Y", "4e", 0.1375, 0.2487, 0.3713], ["Ga", "4e", 0.3398, 0.7371, 0.083], ["O", "4e", 0.0252, 0.5461, 0.7727], ["O", "4e", 0.1639, 0.7348, 0.633], ["O", "4e", 0.2561, 0.5456, 0.479], ["O", "4e", 0.2868, 0.0382, 0.5192], ["O", "4e", 0.3905, 0.2351, 0.8246]], "relaxed_in": "r²SCAN", "starting_structure": "a guess, made by putting other elements into another crystal's structure, and relaxing or resizing it with learned potentials"}, "values": {"refractive_index_at_long_wavelengths": 1.89, "electronic_permittivity": 3.57, "refractive_index_at_589_nm": 1.92, "refractive_index_at_589_nm_by_polarisation": {"along b": 1.91, "at 21° from c": 1.92, "at 51° from a": 1.93}, "birefringence_at_long_wavelengths": 0.018, "birefringence_at_589_nm": 0.019, "abbe_number": 40, "onset_of_direct_absorption_at_1_per_μm_eV": 5.25, "onset_above_band_gap_eV": 0.05, "onset_of_direct_absorption_at_10_per_μm_eV": 6.15, "direct_absorption_at_589_nm_per_μm": 0, "efficiency_of_an_ideal_solar_cell_0.5_μm_thick_by_direct_absorption_percent": 0.0}, "ground_state": {"method": "r²SCAN", "program": "dft", "energy_above_hull_meV_per_atom": 0, "magnetic_order": "none"}, "notes_on_the_results": {"notes": ["Every transition is moved up by 0.92 eV, which makes the least direct gap 5.20 eV, as in HSE06. That is also its band gap.", "The transition across r²SCAN's least direct gap, at Γ, is allowed: its Kane energy 2|p|²/m is 1.95 eV, as a mean over polarisations. That is summed over the 2 transitions within about 0.03 eV of the lowest. Another strong transition lies only 0.11 eV higher, and isn't counted.", "Some polarisation reaches 1 per μm at 5.21 eV, and at 5.31 eV all of them do, a spread of 0.10 eV. The first polarisation lies at 8° from c and the last at 49° from a, 78° apart.", "Up to 12 eV, the mean ε₂, smoothed by 0.1 eV, has a peak of 5.9 at 7.7 eV.", "The onsets share the error of HSE06's gap. In our tests on crystals other than halides to which it gave 4 to 6 eV, HSE06 missed 14 measured band gaps by 0.4 eV on average, nearly always too narrow, and 28 edges of absorption by as much, either way."]}, "run_times": {"this_property": ["HSE06 single point with band energies (36 atoms, 12 k-points, bands at 7 k-points): 42 s on 16 vCPUs (AMD EPYC).", "r²SCAN single point with independent-particle optics (36 atoms, 36 k-points, 18-point k-mesh for the optics, 329 bands, k·p interpolation between the k-points): 54 s on 16 vCPUs (AMD EPYC).", "r²SCAN single point with independent-particle optics (36 atoms, 36 k-points, 1 k-point for the optics, 127 empty bands): 29 s on 16 vCPUs (AMD EPYC).", "Together these used 33 vCPU-minutes."]}}